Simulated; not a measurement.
{"formula": "Zr2Ni2InSb", "space_group": "I-42d", "property": "surface energy and band edges", "of": {"face": "(0 0 1)", "termination": "half a plane of Ni, with Zr2InSb at 1.53 Å beneath it as cut"}, "method": {"name": "r²SCAN on a slab, with HSE06 for the band edges that are marked so", "program": "dft", "known_error": "In our tests on ten faces, ionisation energies were on average 0.4 eV off in HSE06 and 0.8 in r²SCAN, and up to 1.1 and 1.7 too low (MgO), and seven faces' affinities 0.3 and 0.4 eV off on average, and up to 0.9 and 1.2; the surface energy is untested."}, "notes": ["The slab has no spin, so any moment that Ni would take up at the face is left out.", "The band edges given are the crystal's own.", "The surface stress is rough: in our test on one face of a metal, it went from 0.8 to 1.9 N/m with the mesh and the thickness.", "The cut leaves half of one plane on each side, and a face that ends in a whole plane can have very different values.", "The slab is bare and stoichiometric. A learned potential (PET-OMat) chose its cut and starting positions, from which r²SCAN relaxed it, with its middle held. A reconstruction may have been missed.", "The values leave out spin–orbit coupling.", "The remaining notes are on the crystal's structure and ground state.", "In an intermetallic compound, boride, carbide or silicide of a transition metal, the gap in r²SCAN can be too wide as well as too narrow."], "caution": "Some of these results are doubtful; see the notes after them.", "structure": {"cell": {"a": 6.107, "c": 12.239}, "sites": [["Zr", "8c", 0, 0, 0.2459], ["Ni", "8d", 0.2598, 0.25, 0.125], ["In", "4a", 0, 0, 0], ["Sb", "4b", 0, 0, 0.5]], "relaxed_in": "r²SCAN", "starting_structure": "a calculated one from the Open Quantum Materials Database", "slab": {"atoms": 36, "thickness_A": 18.4, "surface_cell": {"a": 6.11, "b": 6.11, "gamma": 90.0}}}, "values": {"surface_energy_J_per_m2": 1.92, "ionisation_energy_eV": 4.41, "electron_affinity_eV": 3.8, "ionisation_energy_hse06_eV": 4.43, "electron_affinity_hse06_eV": 3.85, "work_function_eV": 3.8, "gap_at_face_eV": 0.0, "tensile_surface_stress_averaged_over_directions_N_per_m": 1.1, "outer_atoms_move_out_from_slab_middle_A": {"Ni": -0.28}}, "ground_state": {"method": "r²SCAN", "program": "dft", "energy_above_hull_meV_per_atom": 0, "magnetic_order": "none"}, "notes_on_the_results": {"notes": ["The face has states of its own at the Fermi level. Moments or a larger reconstruction could open a gap and lower the energy.", "HSE06 was run on a mesh that is coarse for a slab with no gap, so its band edges are less sure.", "The cut breaks 10.7 Zr–Ni (2.64 to 2.65 Å), 5.4 Ni–In (2.68 Å), 5.4 Ni–Sb (2.61 Å), 5.4 Zr–In (3.01 Å) and 5.4 Zr–Sb (3.11 Å) bonds per nm², for the two new faces together.", "Another cut of this face gives 1.94 J/m², as the mean of its two sides."]}, "run_times": {"this_property": ["The learned potential PET-OMat, first guess at the structure, which DFT may not use (12 atoms): 9 s on 4 vCPUs (AMD EPYC).", "The learned potential PET-OMat, screening and relaxations of candidate slabs, 3 runs (at most 128 atoms): from 31 s (1 face) to 3.5 min (12 faces) on 16 vCPUs (AMD EPYC), summing to 4.8 min.", "r²SCAN single point, 21 runs: from 17 s (24 atoms, 20 k-points, cell with vacuum) to 4.2 min (60 atoms, 56 k-points, cell with vacuum) on 16 vCPUs, summing to 35 min.", "r²SCAN single point, 7 runs: from 49 s (24 atoms, 9 k-points, cell with vacuum) to 2.9 min (24 atoms, 105 k-points) on 4 vCPUs (Intel Xeon), summing to 9.9 min.", "r²SCAN relaxation in a fixed cell, 13 runs (cell with vacuum): from 17 s (24 atoms, 16 k-points, 5 steps) to 3.2 min (60 atoms, 25 k-points, 4 steps) on 16 vCPUs, summing to 20 min.", "r²SCAN single point with band energies, 3 runs (cell with vacuum): from 2.7 min (36 atoms, 20 k-points, bands at 20 k-points) to 12 min (60 atoms, 56 k-points, bands at 16 k-points) on 16 vCPUs (Intel Xeon), summing to 20 min.", "r²SCAN single point with band energies (12 atoms, 75 k-points, bands at 1 k-point): 19 s on 4 vCPUs (Intel Xeon).", "HSE06 single point with band energies (12 atoms, 75 k-points, bands at 2 k-points): 80 s on 16 vCPUs (Intel Xeon).", "HSE06 single point, 5 runs (cell with vacuum): from 2.3 min (24 atoms, 9 k-points) to 8.1 min (48 atoms, 6 k-points) on 16 vCPUs (Intel Xeon), summing to 25 min.", "Together these used 29 vCPU-hours.", "These runs were for 5 cuts of its faces together."]}}